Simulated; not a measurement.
{"material": "amorphous SiO₂/largely crystalline HfO₂ with an oxide layer of 75% Nd and 25% Sm", "family": "dipole layers between amorphous silica and largely crystalline hafnia", "design": {"dopant": "Sm", "codopant": "Nd", "share": 75}, "added_cations_1e14_per_cm2": {"Nd": 5.44, "Sm": 1.81}, "method": "Learned potentials made this structure. NEP89 quenched the two films, and PET-MAD relaxed them, and then, with every mass set to 25 u, melted the middle of the stack at 5000 K, held it at 3200 K for 4.5 ps, cooled it to 1400 K in 9 ps and then to 100 K, and relaxed it. r²SCAN in our DFT code at 500 eV (PAW, Γ point, dipole correction) then relaxed it for up to 12 steps, towards 0.12 eV/Å. Atoms tagged 0 stayed where the potentials put them, and those tagged 2 moved as one body. The undoped stacks' and crystalline oxides' values were calculated beforehand in our DFT code, with the same PAW files. A threshold shift is the vacuum step of a blank, which is the same stack with a layer of HfO₂, less this stack's. The learned potential is poor for open 4f shells, so it melted La in place of Nd, and only the DFT relaxation tells the two apart. There Nd is trivalent, with its 4f electrons held in the core, so their levels are left out of the gap. The learned potential is poor for open 4f shells, so it melted Y in place of Sm, and only the DFT relaxation tells the two apart. There Sm is trivalent, with its 4f electrons held in the core, so their levels are left out of the gap.", "check_against_measurements": "This method missed its check: for six elements, differences between mean shifts were 0.32 V off, where 0.25 was allowed and predicting no change gives 0.44. That supports a large change's direction, and not its size. The other quantities are unchecked. No measured shift was compared for Nd. No measured shift was compared for Sm.", "limits": "There is no silicon channel, gate metal or fixed charge, and the layer was put at the interface by hand. The potentials have no explicit long-range electrostatics. PET-MAD's energies favour large dipoles more than r²SCAN's do, so it probably exaggerates differences between layers. The slab's free faces can set its gap. The melt's height is fixed by an assumed volume for each oxide, which the added thickness mostly repeats.", "note": "This is one small glass. Its step scatters from glass to glass by 0.6 to 1.2 V, depending on the layer, so only the mean of many is a prediction. A state's shares are as our DFT code divides it among the atoms, and another division would give other shares.", "caution": "Some of these results are doubtful; see the notes after them.", "zero_of_the_shifts": "The blank only adds HfO₂ to HfO₂, which should shift nothing, yet its vacuum step lies 0.26 ± 0.05 V from that of the stack with no layer, for an unknown cause. So the zero of these shifts is unsure by about that much, and those from the blank were mostly more negative than the measured ones.", "threshold_shift_of_all_cells_V": {"mean": -0.48, "standard_error": 0.07, "cells": 128, "mean_from_the_stack_with_no_layer": -0.215}, "r2SCAN": {"vacuum_step_hafnia_less_silica_eV": -0.732, "slab_gap_eV": 4.321, "highest_filled_state_shares": {"O": 0.95, "Si": 0.02, "Hf": 0.01, "Nd": 0.02, "Sm": 0.0}, "lowest_empty_state_shares": {"O": 0.48, "Si": 0.02, "Hf": 0.43, "Nd": 0.04, "Sm": 0.03}, "threshold_shift_V": -0.691, "largest_force_left_eV_per_angstrom": 0.107, "dopants": {"Nd": {"effective_coordination_number": 5.08, "oxygen_bond_angstrom": 2.338, "share_of_its_oxygens_on_Si": 0.5, "share_of_its_oxygens_on_Hf": 0.54}, "Sm": {"effective_coordination_number": 6.09, "oxygen_bond_angstrom": 2.338, "share_of_its_oxygens_on_Si": 0.5, "share_of_its_oxygens_on_Hf": 0.5}}, "Si_O_Si_bridges": 39, "oxygens_on_one_Si": 18, "O_O_bonds": 0}, "structure_from_the_learned_potentials": {"cell_angstrom": [10.5, 10.5, 29.0], "elements": "O O Si O O O O O O Si Si O Si Si Si O O O Si O O O Si O O O Si Si O O Si O O O Si O Si O O Si O O O O O Si O Si O Si Si O O Si Si Si O O O O O Si O O O O Si Si O O O O Hf Hf O Hf O O Hf O Hf O O Hf Hf O Hf O Hf O O O O O O Hf O O O O O Hf O Hf O O Hf Hf O O Hf O O O O O O O O O Hf O O O O Hf O O Hf Hf Hf O O Hf O Hf Hf O O O O O Hf O O O O Nd Sm Nd Nd O Nd Sm Nd O Nd O O O O O O O", "tags": "10000100011111010100010000011110100100011101110110011100100100010010101011121212111122212122221111112211112121212221212212112212111122222222112211111111111111111111", "positions_angstrom": [[5.229, 4.446, 9.973], [2.27, 1.735, 8.197], [4.449, 5.534, 6.0], [8.019, 7.15, 5.007], [8.524, 3.012, 6.232], [0.13, 5.111, 10.382], [5.318, 6.712, 5.259], [0.569, 9.319, 8.447], [6.514, 10.289, 7.497], [3.112, 0.816, 9.274], [3.084, 10.394, 12.046], [5.834, 9.008, 9.59], [10.29, 0.788, 15.026], [4.262, 6.042, 13.619], [6.81, 8.898, 8.315], [9.73, 4.624, 15.827], [5.598, 1.404, 5.634], [8.338, 9.014, 8.925], [6.651, 0.181, 5.899], [6.735, 7.722, 7.205], [9.37, 0.597, 7.651], [4.553, 9.891, 11.64], [8.494, 4.187, 7.344], [1.124, 5.967, 8.123], [9.398, 8.479, 6.698], [2.342, 7.92, 6.976], [1.857, 1.486, 6.609], [9.787, 3.722, 10.035], [4.676, 1.036, 9.613], [0.219, 7.646, 12.895], [7.276, 1.4, 14.77], [7.057, 4.287, 8.045], [4.693, 5.778, 12.02], [2.818, 5.676, 5.906], [5.484, 4.293, 8.389], [3.468, 3.488, 11.623], [4.62, 2.615, 6.132], [8.17, 0.663, 5.462], [8.886, 5.684, 6.928], [6.894, 6.366, 14.884], [2.1, 9.116, 12.328], [5.483, 6.941, 14.284], [1.88, 10.378, 6.378], [3.026, 0.862, 13.322], [0.137, 2.553, 10.77], [1.281, 6.058, 9.728], [4.791, 5.529, 7.595], [0.698, 8.496, 11.611], [7.772, 7.295, 15.842], [1.972, 9.331, 7.611], [1.638, 6.504, 6.656], [8.371, 3.752, 10.848], [2.823, 6.682, 13.683], [3.908, 4.83, 10.926], [9.27, 1.555, 6.328], [6.573, 7.714, 5.585], [1.124, 7.511, 10.386], [0.367, 1.914, 6.05], [4.869, 4.063, 5.4], [6.865, 0.637, 10.952], [4.868, 2.918, 7.734], [9.285, 6.987, 6.046], [3.149, 9.836, 8.603], [6.831, 2.619, 15.815], [9.59, 3.572, 8.372], [6.321, 9.27, 5.113], [5.56, 10.405, 10.445], [9.541, 9.507, 7.954], [2.409, 0.749, 10.774], [3.066, 2.214, 5.812], [2.783, 5.56, 10.064], [0.346, 6.641, 5.654], [2.977, 6.454, 18.364], [8.377, 4.234, 19.862], [9.817, 8.49, 19.513], [3.092, 0.618, 22.456], [6.539, 0.377, 20.388], [8.342, 9.71, 21.977], [5.1, 4.107, 19.994], [6.59, 7.305, 23.99], [10.151, 1.599, 18.492], [10.055, 3.008, 20.114], [10.087, 5.558, 20.336], [4.572, 4.178, 16.241], [10.091, 5.866, 22.467], [3.088, 4.492, 23.941], [8.345, 3.201, 23.563], [3.507, 2.521, 16.678], [4.843, 8.453, 23.561], [6.804, 8.68, 19.251], [1.343, 6.982, 22.175], [4.84, 1.737, 22.17], [4.842, 6.984, 22.172], [3.089, 9.742, 23.924], [3.224, 8.764, 15.573], [8.302, 9.872, 19.801], [4.85, 4.992, 18.19], [8.259, 5.458, 18.154], [0.572, 9.871, 15.102], [1.336, 0.278, 18.354], [10.09, 7.304, 23.99], [3.092, 5.865, 22.467], [1.689, 7.956, 18.584], [1.142, 4.29, 19.894], [10.152, 0.417, 20.338], [3.471, 2.896, 19.897], [6.591, 5.868, 22.464], [2.989, 1.502, 18.614], [10.095, 2.052, 23.983], [6.699, 3.093, 19.799], [8.342, 8.456, 23.562], [2.957, 5.582, 20.191], [8.347, 4.46, 21.984], [1.346, 1.736, 22.165], [1.337, 9.708, 21.977], [8.731, 0.268, 18.144], [6.594, 9.748, 23.933], [6.085, 0.357, 14.65], [4.847, 9.709, 21.978], [10.096, 4.494, 23.941], [1.115, 9.439, 19.833], [3.092, 2.048, 23.99], [4.548, 0.29, 18.095], [0.607, 6.92, 15.526], [4.837, 4.458, 21.984], [4.841, 3.201, 23.565], [1.276, 3.992, 14.045], [6.592, 4.495, 23.935], [5.008, 9.691, 19.724], [8.086, 4.04, 16.609], [1.67, 8.238, 14.536], [1.384, 2.864, 18.358], [8.34, 6.985, 22.173], [10.094, 0.617, 22.457], [6.592, 2.055, 23.986], [1.342, 8.452, 23.561], [6.592, 0.619, 22.458], [3.094, 7.302, 23.993], [10.091, 9.746, 23.932], [8.343, 1.736, 22.17], [6.585, 5.645, 20.329], [3.087, 0.077, 20.262], [1.344, 3.201, 23.563], [1.342, 4.457, 21.982], [4.369, 7.863, 18.872], [1.131, 5.384, 18.141], [7.567, 2.191, 13.354], [6.395, 6.885, 18.064], [1.288, 3.866, 16.291], [8.999, 0.956, 11.694], [6.578, 3.856, 12.254], [7.655, 5.477, 13.74], [10.184, 5.58, 13.717], [1.698, 2.539, 12.513], [4.111, 0.232, 15.564], [4.523, 4.525, 14.246], [10.076, 7.087, 17.59], [8.724, 2.996, 18.076], [0.045, 1.408, 13.527], [6.399, 5.232, 16.067], [8.656, 0.619, 15.122], [10.209, 9.642, 11.194], [3.094, 5.416, 16.479], [0.201, 1.804, 16.256]]}, "structure_after_r2SCAN": {"cell_angstrom": [10.5, 10.5, 29.0], "elements": "O O Si O O O O O O Si Si O Si Si Si O O O Si O O O Si O O O Si Si O O Si O O O Si O Si O O Si O O O O O Si O Si O Si Si O O Si Si Si O O O O O Si O O O O Si Si O O O O Hf Hf O Hf O O Hf O Hf O O Hf Hf O Hf O Hf O O O O O O Hf O O O O O Hf O Hf O O Hf Hf O O Hf O O O O O O O O O Hf O O O O Hf O O Hf Hf Hf O O Hf O Hf Hf O O O O O Hf O O O O Nd Sm Nd Nd O Nd Sm Nd O Nd O O O O O O O", "tags": "10000100011111010100010000011110100100011101110110011100100100010010101011121212111122212122221111112211112121212221212212112212111122222222112211111111111111111111", "positions_angstrom": [[5.246, 4.442, 9.965], [2.27, 1.735, 8.197], [4.449, 5.534, 6.0], [8.019, 7.15, 5.007], [8.524, 3.012, 6.232], [0.192, 4.97, 10.393], [5.318, 6.712, 5.259], [0.569, 9.319, 8.447], [6.514, 10.289, 7.497], [3.09, 0.798, 9.283], [2.994, 10.228, 12.016], [5.787, 8.944, 9.546], [10.056, 0.46, 14.824], [4.189, 5.844, 13.617], [6.81, 8.898, 8.315], [9.492, 4.223, 15.665], [5.598, 1.404, 5.634], [8.334, 9.02, 8.92], [6.651, 0.181, 5.899], [6.735, 7.722, 7.205], [9.37, 0.597, 7.651], [4.457, 9.741, 11.575], [8.494, 4.187, 7.344], [1.124, 5.967, 8.123], [9.398, 8.479, 6.698], [2.342, 7.92, 6.976], [1.857, 1.486, 6.609], [9.74, 3.664, 10.027], [4.645, 1.01, 9.652], [0.135, 7.384, 12.784], [7.024, 1.123, 14.488], [7.057, 4.287, 8.045], [4.687, 5.686, 12.022], [2.818, 5.676, 5.906], [5.484, 4.293, 8.389], [3.505, 3.381, 11.515], [4.62, 2.615, 6.132], [8.17, 0.663, 5.462], [8.886, 5.684, 6.928], [6.779, 6.062, 14.92], [1.994, 8.967, 12.29], [5.378, 6.706, 14.382], [1.88, 10.378, 6.378], [2.958, 0.691, 13.301], [-0.007, 2.378, 10.656], [1.274, 5.991, 9.726], [4.791, 5.529, 7.595], [0.587, 8.36, 11.587], [7.695, 6.873, 15.947], [1.972, 9.331, 7.611], [1.638, 6.504, 6.656], [8.346, 3.788, 10.849], [2.756, 6.485, 13.643], [3.902, 4.774, 10.902], [9.27, 1.555, 6.328], [6.573, 7.714, 5.585], [1.048, 7.454, 10.314], [0.367, 1.914, 6.05], [4.869, 4.063, 5.4], [6.821, 0.506, 10.924], [4.868, 2.918, 7.734], [9.285, 6.987, 6.046], [3.149, 9.836, 8.603], [6.449, 2.23, 15.622], [9.59, 3.572, 8.372], [6.321, 9.27, 5.113], [5.495, 10.313, 10.44], [9.541, 9.507, 7.954], [2.342, 0.626, 10.748], [3.066, 2.214, 5.812], [2.787, 5.528, 10.056], [0.346, 6.641, 5.654], [2.767, 5.911, 18.195], [8.16, 3.601, 19.677], [9.566, 7.929, 19.288], [2.862, -0.002, 22.247], [6.307, -0.217, 20.189], [8.112, 9.09, 21.768], [4.868, 3.454, 19.806], [6.361, 6.685, 23.782], [9.929, 1.045, 18.259], [9.833, 2.42, 19.897], [9.861, 4.964, 20.135], [4.452, 3.696, 16.056], [9.862, 5.246, 22.258], [2.858, 3.871, 23.732], [8.115, 2.581, 23.355], [3.326, 2.042, 16.43], [4.613, 7.832, 23.353], [6.575, 8.202, 18.884], [1.113, 6.362, 21.966], [4.611, 1.116, 21.962], [4.612, 6.364, 21.964], [2.86, 9.122, 23.715], [2.988, 8.6, 15.502], [8.07, 9.325, 19.559], [4.676, 4.36, 18.015], [8.096, 4.87, 18.012], [0.268, 9.525, 14.84], [1.092, -0.296, 18.13], [9.86, 6.684, 23.781], [2.862, 5.245, 22.259], [1.46, 7.378, 18.426], [0.924, 3.717, 19.694], [9.922, -0.156, 20.126], [3.274, 2.246, 19.72], [6.361, 5.248, 22.256], [2.748, 0.914, 18.399], [9.866, 1.431, 23.775], [6.487, 2.472, 19.658], [8.112, 7.835, 23.353], [2.747, 4.964, 19.995], [8.117, 3.84, 21.776], [1.116, 1.115, 21.956], [1.108, 9.087, 21.768], [8.513, -0.273, 17.914], [6.364, 9.127, 23.725], [5.919, 0.025, 14.221], [4.618, 9.088, 21.769], [9.867, 3.874, 23.733], [0.877, 8.882, 19.619], [2.862, 1.428, 23.782], [4.347, -0.229, 17.862], [0.42, 6.599, 15.441], [4.608, 3.838, 21.776], [4.612, 2.581, 23.357], [1.052, 3.895, 13.838], [6.363, 3.874, 23.727], [4.792, 9.129, 19.471], [7.891, 3.542, 16.438], [1.501, 7.956, 14.48], [1.199, 2.303, 18.196], [8.111, 6.364, 21.964], [9.864, -0.004, 22.249], [6.362, 1.434, 23.778], [1.112, 7.831, 23.353], [6.362, -0.001, 22.25], [2.865, 6.682, 23.784], [9.862, 9.125, 23.724], [8.114, 1.115, 21.962], [6.36, 5.04, 20.126], [2.848, -0.516, 20.026], [1.115, 2.58, 23.354], [1.112, 3.836, 21.773], [4.168, 7.267, 18.729], [0.924, 4.834, 17.953], [7.417, 2.068, 13.207], [6.211, 6.212, 18.077], [1.121, 3.436, 16.083], [8.927, 0.856, 11.604], [6.487, 3.786, 12.148], [7.506, 5.284, 13.674], [9.934, 5.417, 13.683], [1.624, 2.416, 12.375], [4.086, -0.045, 15.404], [4.44, 4.278, 14.11], [9.829, 6.494, 17.475], [8.451, 2.409, 17.86], [-0.102, 1.215, 13.414], [6.256, 4.841, 15.983], [8.414, 0.38, 14.879], [10.076, 9.503, 11.213], [2.98, 4.97, 16.316], [-0.036, 1.374, 16.118]]}, "notes_on_the_results": {"known_limit": "Where our DFT code holds a lanthanide's 4f shell in the core, it uses pslibrary's PAW files with an added f projector. That projector was set by agreement with VASP, so a repeat in VASP isn't wholly independent. "}, "run_times": ["melt and quench of 2 cells with the learned potential PET-MAD, 64 runs (164 atoms): 2,916 to 4,838 s each on 4 vCPUs (AMD EPYC, Intel Xeon).", "r²SCAN relaxation in our DFT code, 128 runs (164 atoms): 154 to 1,115 s each on 16 vCPUs (AMD EPYC, Intel Xeon).", "HSE06 single point in our DFT code, 4 runs (164 atoms): 474 to 1,267 s each on 16 vCPUs (AMD EPYC, Intel Xeon)."]}